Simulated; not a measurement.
{"formula": "CsGdSiS4", "space_group": "P2_12_12_1", "property": "electronic permittivity and Born charges", "method": {"name": "HSE06 perturbation theory, with the ions held, on the structure from r²SCAN+rVV10, in its magnetic order", "program": "dft", "known_error": "In our tests of HSE06 on 15 magnetic insulators, beside four in which it gave no value or didn't finish, the electronic permittivity was typically 6% from the measured one, and no crystal's mean error was much over 10%, except in two compounds of Eu, whose values were 20 and 51% too high."}, "notes": ["The indices and the reflectance, at normal incidence, hold well below the gap and above the vibrations, and the polarisability is by Clausius and Mossotti's relation. A single permittivity is a mean over directions, and the single index and the reflectance follow from the mean electronic permittivity. The principal indices are listed lowest first, and the birefringence is their spread.", "Tensors have x along a and y in the plane of a and b, and a Born tensor is that of the atom at its site's listed position, with a row for each direction of the field. An element's sites are numbered in the structure's order.", "The structure's stability wasn't tested in HSE06.", "The remaining notes are on the crystal's structure and ground state.", "The gap in r²SCAN+rVV10 is typically 20 to 30% too narrow, by our tests.", "r²SCAN+rVV10 can choose the wrong magnetic order, or give one to a crystal that really has none."], "caution": "Some of these results are doubtful; see the notes after them.", "values": {"electronic_permittivity": 4.23, "refractive_index": 2.06, "principal_refractive_indices": [1.936, 2.095, 2.132], "birefringence": 0.196, "reflectance_below_the_gap": 0.119, "electronic_polarisability_Å3_per_formula_unit": 23.1, "electronic_permittivity_tensor": [[4.55, 0, 0], [0, 4.39, 0], [0, 0, 3.75]], "born_charges_e": [{"site": "Cs", "mean": 1.46, "tensor": [[1.17, -0.02, -0.03], [-0.01, 1.3, 0.04], [-0.03, 0.05, 1.91]]}, {"site": "Gd", "mean": 3.38, "tensor": [[4.28, -0.01, 0.14], [-0.08, 3.62, -0.02], [-0.09, 0.16, 2.23]]}, {"site": "Si", "mean": 2.35, "tensor": [[2.99, -0.09, 0.04], [-0.05, 2.46, -0.4], [-0.33, -0.06, 1.59]]}, {"site": "S1", "mean": -1.76, "tensor": [[-2.34, 0.07, 0.14], [0.1, -1.17, 0.03], [0.28, 0.06, -1.78]]}, {"site": "S2", "mean": -1.77, "tensor": [[-1.9, -0.03, 0.01], [-0.03, -2.1, -0.21], [-0.03, -0.07, -1.3]]}, {"site": "S3", "mean": -1.84, "tensor": [[-1.95, 0.1, -0.2], [0.09, -2.34, 0.26], [-0.13, 0.17, -1.21]]}, {"site": "S4", "mean": -1.82, "tensor": [[-2.24, -0.36, -0.22], [-0.36, -1.77, 0.38], [-0.13, 0.2, -1.44]]}]}, "structure": {"cell": {"a": 6.348, "b": 6.689, "c": 17.59}, "sites": [["Cs", "4a", -0.0025, 0.01, 0.032], ["Gd", "4a", 0.2076, 0.5178, 0.7279], ["Si", "4a", 0.2106, 0.0193, 0.3343], ["S", "4a", 0.0531, 0.515, 0.0939], ["S", "4a", 0.0682, 0.748, 0.8553], ["S", "4a", 0.1052, 0.2457, 0.8465], ["S", "4a", 0.1134, 0.0696, 0.2205]], "relaxed_in": "r²SCAN+rVV10", "starting_structure": "a measured one from the Crystallography Open Database"}, "ground_state": {"method": "r²SCAN+rVV10", "program": "dft", "energy_above_hull_meV_per_atom": 0, "magnetic_order": "antiferromagnetic", "kind_of_order_is_decided_in_this_method": false}, "notes_on_the_results": {"notes": ["Those differ slightly, which adds to the error of any difference between the runs, and can by itself fail a check.", "The field's k-mesh was a little too coarse. So HSE06's response is corrected by half of the change that PBEsol shows from that mesh to a converged one, since HSE06's electronic permittivity changed by about that share in our tests. Uncorrected, the mean electronic permittivity is 4.20.", "The remaining notes are on the crystal's structure and ground state.", "Learned potentials relaxed some other structures of this formula and put them higher, and DFT didn't calculate them, so one may still be lower.", "The magnetic order is undecided, since the lowest states are too close to rank with confidence.", "The gap depends on the order: in r²SCAN+rVV10 and on the same k-points, another state, with a net moment of 3.5 μB per formula unit, has a gap that is 0.07 eV narrower."]}, "run_times": {"this_property": ["HSE06 single point (28 atoms, 9 k-points, spin-polarised): 93 s on 16 vCPUs (AMD EPYC).", "HSE06 DFPT permittivity and Born charges with their ground state (28 atoms, 9 k-points, spin-polarised): 41 min on 32 vCPUs (AMD EPYC).", "PBEsol single point (28 atoms, 12 k-points, spin-polarised): 38 s on 4 vCPUs (AMD EPYC).", "PBEsol single point (28 atoms, 60 k-points, spin-polarised): 36 s on 16 vCPUs (AMD EPYC).", "PBEsol single point with band energies, 2 runs (28 atoms, 60 k-points, spin-polarised): 59 s (bands at 22 k-points) and 71 s (bands at 42 k-points) on 16 vCPUs (AMD EPYC).", "PBEsol DFPT permittivity and Born charges with their ground state (28 atoms, 9 k-points, spin-polarised): 3.0 min on 16 vCPUs (AMD EPYC).", "PBEsol DFPT permittivity and Born charges with their ground state (28 atoms, 24 k-points, further k-points of its own for the field's response, spin-polarised): 3.9 min on 16 vCPUs (AMD EPYC).", "Together these used 25 vCPU-hours."]}}